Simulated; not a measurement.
{"formula": "Mn2FeAs2", "space_group": "Ibam", "property": "relaxed structure and formation energy", "method": {"name": "r²SCAN", "program": "dft", "known_error": "On magnetic metals in our tests, it missed measured formation enthalpies by 0.08 eV per atom and volumes by 2% on average. Its competing phases and elements may have used any of our builds. Put on one zero, their energies agreed within 0.13 meV per atom in nine of ten, but about one magnetic run in fifty ended in another state."}, "notes": ["A learned potential took the relaxation's first steps, and DFT finished it. No distortion of lower symmetry was looked for, except any that an order of spins or orbitals brings, so the crystal may be unstable against one.", "The hull is built from a list of measured and predicted phases of these elements, in the same method. Most of those were relaxed by a learned potential and then loosely by DFT, which in a few left the potential's cell as it was.", "In our tests the cohesive energies of 22 transition metals missed by 0.4 eV per atom on average, and a compound carries its elements' errors in proportion.", "The states at the Fermi level are averaged over about 0.1 eV.", "Our list of phases has no other structure of this formula, so none was compared.", "r²SCAN puts the magnetic metals Cr, Fe and Co too low in energy beside many of their compounds, so one that has been made can seem unstable, most of all where that element is among its competing phases. In our tests, the formation energies of CoSb, Co₂P, Zr₂Co, HfCo₂, FeGe, FeSi and Cr₃Si lay about 0.1 to 0.2 eV per atom above measured ones, but those of Pt's alloys with Cr or Fe (CrPt₃, FePt, FePt₃ and Fe₃Pt) lay about as far below.", "r²SCAN can give a metal moments that are too large, or that the real one lacks, and can choose the wrong order.", "r²SCAN's large moments on Mn made several metals' volumes over 5% too large in our tests."], "caution": "Some of these results are doubtful; see the notes after them.", "structure": {"cell": {"a": 6.159, "b": 10.678, "c": 5.192}, "sites": [["Mn", "8j", 0.1732, 0.375, 0], ["Fe", "4a", 0, 0, 0.25], ["As", "8j", 0.2517, 0.1306, 0]], "relaxed_in": "r²SCAN", "before_relaxation": {"source": "a calculated one from the Alexandria database", "space_group": "Ibam", "cell": {"a": 6.072, "b": 10.27, "c": 4.809}, "sites": [["Mn", "8j", 0.1459, 0.3979, 0], ["Fe", "4a", 0, 0, 0.25], ["As", "8j", 0.239, 0.1438, 0]]}}, "values": {"formation_energy_eV_per_atom": -0.313, "energy_above_hull_meV_per_atom": 44, "cohesive_energy_eV_per_atom": 3.69, "band_gap_eV": 0.0, "states_at_fermi_level_per_eV_per_atom": 0.21, "unenhanced_sommerfeld_coefficient_mJ_per_K2_per_mol_of_atoms": 0.5, "density_g_per_cm3": 6.14, "volume_Å3_per_atom": 17.07, "magnetic_order": "ferrimagnetic", "kind_of_order_is_decided_in_this_method": false, "net_moment_μB_per_formula_unit": 6.0, "dimensions_of_bonding": 3, "is_polar": false, "nearest_neighbours_Å": {"Fe–As": 2.46, "Mn–As": 2.6}, "neighbours": {"Mn": "5 As at 2.60 to 2.77 Å and 2 Fe at 2.74 Å", "Fe": "4 As at 2.46 Å, 2 Fe at 2.60 Å and 4 Mn at 2.74 Å [FeAs₄ tetrahedron, angles 102 to 116°]", "As": "2 Fe at 2.46 Å and 5 Mn at 2.60 to 2.77 Å"}, "shortest_distances_of_other_pairs_Å": {"Mn–Mn": 3.36}, "lowest_mixture_of_other_formulas": [{"formula": "MnAs", "space_group": "P6_3/mmc", "share_of_atoms": 0.8, "formation_energy_eV_per_atom": -0.446, "structure_is_from": "the Materials Project"}, {"formula": "Fe", "share_of_atoms": 0.2}], "energy_above_that_mixture_meV_per_atom": 44}, "notes_on_the_results": {"notes": ["Through its 5 As, Mn shares edges with 7 Mn and 2 Fe, and corners with 6 Mn (Mn–As–Mn 102 to 179°) and 6 Fe. Through its 4 As, Fe shares edges with 4 Mn and 2 Fe, and corners with 12 Mn.", "The formation energy is relative to antiferromagnetic δ-Mn (lower in r²SCAN than its usual form), ferromagnetic bcc Fe and black As (not its usual form).", "The magnetic order is undecided, since the lowest states are too close to rank with confidence.", "It has no gap, as the valence and conduction bands overlap, by at least 0.54 eV."]}, "run_times": {"relaxation_and_ground_state": ["The learned potential PET-OMat, first guess at the structure, which DFT may not use (10 atoms): 10 s on 4 vCPUs (Intel Xeon).", "r²SCAN single point, 9 runs (10 atoms, spin-polarised): from 18 s (72 k-points) to 64 s (240 k-points, light settings) on 4 vCPUs (Intel Xeon), summing to 5.8 min.", "r²SCAN single point, 19 runs (spin-polarised): from 9 s to 46 s (both of those: 10 atoms, 240 k-points, light settings) on 16 vCPUs, summing to 5.1 min.", "r²SCAN relaxation, 6 runs (spin-polarised): from 18 s (10 atoms, 240 k-points, 4 steps) to 51 s (10 atoms, 576 k-points, 5 steps) on 16 vCPUs (Intel Xeon), summing to 3.7 min.", "r²SCAN single point with band energies, 5 runs (10 atoms, 576 k-points, spin-polarised): from 11 s (bands at 28 k-points) to 56 s (bands at 363 k-points) on 16 vCPUs, summing to 2.0 min.", "Together these used 3.3 vCPU-hours."]}}